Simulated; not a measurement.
{"formula": "Sr2ScS3", "space_group": "P-3m1", "property": "plasma frequency and Fermi velocity", "method": {"name": "r²SCAN", "program": "The DFT code and BoltzTraP2 26.3.1", "known_error": "In our tests on 28 metals, its plasma frequencies missed the measured ones by 13% in the median and were mostly too high, most of all in the magnets Fe and FeSn, at 1.7 and 2.6 times the measured."}, "notes": ["BoltzTraP2 interpolated the bands from 424 irreducible k-points. The sums over the Fermi surface are at 300 K, without spin–orbit coupling. The plasma frequency is Drude's, unscreened. All electrons are taken to have one mean free path λ, which isn't calculated. Correlations that make electrons heavier are left out."], "values": {"plasma_frequency_eV": 2.86, "rms_fermi_velocity_1e5_m_per_s": 4.81, "resistivity_times_mean_free_path_1e-16_ohm_m2": 29.7, "lowest_plasma_frequency_eV": 1.29, "highest_plasma_frequency_eV": 3.38, "resistivity_times_mean_free_path_along_best_axis_1e-16_ohm_m2": 21.4, "resistivity_times_mean_free_path_along_worst_axis_1e-16_ohm_m2": 136}, "structure": {"cell": {"a": 4.017, "c": 10.116}, "sites": [["Sr", "2d", "1/3", "2/3", 0.3219], ["Sc", "1a", 0, 0, 0], ["S", "1b", 0, 0, 0.5], ["S", "2d", "1/3", "2/3", 0.8613]], "relaxed_in": "r²SCAN", "starting_structure": "a calculated one from the Open Quantum Materials Database"}, "ground_state": {"method": "r²SCAN", "program": "dft", "energy_above_hull_meV_per_atom": 89, "magnetic_order": "none"}, "notes_on_the_results": {"notes": ["The plasma frequency is 3.38 eV in the ab plane and 1.29 along c, with a root mean square of 2.86. On their own k-mesh, these sums have 0.32 states per eV and atom at the Fermi level.", "The resistivity times λ is 21.4 × 10⁻¹⁶ Ω m² in the ab plane and 136 along c, with a harmonic mean of 29.7."]}, "run_times": {"this_property": ["r²SCAN single point with band energies, 2 runs (6 atoms, 400 k-points): 8 s (bands at 183 k-points) and 13 s (bands at 69 k-points) on 4 vCPUs.", "r²SCAN single point with band energies, 3 runs (6 atoms, 400 k-points): from 6 s to 11 s (both of those: bands at 320 k-points) on 16 vCPUs (Intel Xeon), summing to 24 s.", "BoltzTraP2, band interpolation and Boltzmann transport, 3 runs (6 atoms, 2 bands): from 2 s (69 irreducible k-points) to 3 s (424 irreducible k-points) on 4 vCPUs (Intel Xeon), summing to 7 s.", "Together these used 8.3 vCPU-minutes."]}}